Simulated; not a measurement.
{"film": "amorphous In–Ga–Zn oxide (In:Ga:Zn = 5:1:6)", "defect": "one Cl in place of an O", "series": "Cl atoms in place of O in amorphous In–Ga–Zn oxide (In:Ga:Zn = 5:1:6), from site to site", "method": "Plane-wave PAW DFT in our DFT code, at the one k-point (¼, ¼, ¼) and at the film's own fixed lattice. r²SCAN found the structures, with the middle of a smooth cutoff at 330 eV in the searches and then at 540 eV. HSE06, DD-PBE0 and HISS are single points at those structures, at 510 eV. DD-PBE0 has 1/ε∞ = 0.256 of exact exchange, by the film's calculated ε∞, and HISS is a double range-separated hybrid. An even number of electrons was relaxed without spin, and then tested for a lower magnetic state in r²SCAN, but not in the hybrids. \"HSE06, relaxed\" is no single point, but has each structure converged again in HSE06. At each charge DFT relaxed starting structures about the site. Where a first round of those gave a form of the wanted sort, with an even number of electrons, a learned potential proposed more. The lowest form of that sort was taken, which needn't be the lowest in the cell. Where hops were searched, it then settled, step by step, into any lower minimum that it reaches with its charge kept, either over less than 0.2 eV or, if that minimum is no hop away, by a way no higher than its lowest hop. The film wasn't annealed about it. At +1 it's the ion Cl⁻ at the chosen O's site, or within 2.5 Å of it. At −1, r²SCAN searched for a form that traps two further electrons on metals, of which one lies within 4.2 Å of that site or of the ion. Where there is none, or the level (+1/−1) lies over the conduction edge, it's a shallow donor as far as this search shows, and any such trap is at most metastable. Its starts had the ion at or beside its site, so that form and level are for an ion that has had no time to diffuse away. Parting into a neutral vacancy and a distant ion is often lower, and is estimated apart, where both were calculated. That adds the vacancy's formation energy to that of the added ion that is its cell's lowest in r²SCAN, with no interaction or barrier. Charge 0 wasn't searched, since all three traps of one electron that we tested gave it to the band in a larger cell. A formation energy has the Fermi level at the same method's conduction edge, counts Cl from ½Cl₂ and O from ½O₂ at rest, and has Kumagai and Oba's correction for a charge's images. A level (q/q′) is the Fermi level at which those charges' lowest forms tie. Unless they say otherwise, levels are counted from the same method's conduction edge in the perfect cell, with its atoms at rest, so a positive one is in the band. The valence edge is that cell's highest filled level, and a level under it means that the holes would rather be in the band. Two charges' forms may lie at different places, and what is calculated from both then includes the energy of that move. The edges are from a 2×2×2 mesh through Γ. Electrons that spread over more than a quarter of the atoms are the band's, and give no value. Atoms' charges and spins, lengths and harmonic wavenumbers are r²SCAN's, the last with all but the defect's own atoms held. A free energy adds the ideal gases, those atoms' modes and an O₂'s spin states, less the chosen O's three modes for each O of the film that those atoms include or replace, and no other change in the film's vibrations or edges. To see whether the glass itself had relaxed, each of r²SCAN's forms was undone and relaxed, which can miss a gain. A form one hop away wasn't, and may include one. It's the end of a hop that was recorded, and others may end lower. In, Ga and Zn count as bonded to O, F or N within 2.65, 2.35 and 2.5 Å, and to Cl within 0.35 more. Two anions are bonded within 2.1 Å, or 2.3 with Cl. A metal's count of O leaves out an added O₂. Its bond to O is broken or made if it passes that length by 0.15 Å on both sides. Coordinates are in Å from the middle of the defect's anions, or from the O that has most of a lone hole, as are a form's distances to the chosen site and to other forms. The film's change leaves out any atom that is added or taken out, with its bonds.", "film's_making": "The film is modelled by 7 cubic, periodic and stoichiometric cells of 162 atoms, with no surface and no hydrogen of their own. A learned potential cooled each from a melt, at 10 K/ps from 1,900 to 700 K, at no pressure. 1 more of this film's cells was dropped for beginning to crystallise. r²SCAN relaxed the cells to zero pressure, though a cube keeps a shear stress of about 1 GPa, and aged them: it put a vacancy (neutral, and +2) or a proton at each O, or a hydride beside each metal atom, relaxed, undid that and relaxed again, and kept any form that was over 0.04 eV lower with no O–O or metal–metal bond. A wider search can still find lower ones. A sputtered or ALD film isn't made so, and its structure may differ.", "known_errors": "At 30 sites of ten such defects in three compositions, r²SCAN's search was repeated with up to twice the starts and other random shakes. Of their 55 forms, 51 kept their energy within 0.05 eV. The other four differed by 0.3 to 0.5 eV (20 to 35% of r²SCAN's mean gap), two each way, so a search can miss a lower form. The two that fell were among the five traps beside F or Cl, so the level (+1/−1) may well be too high, there by 0.15 eV. In cells four times as large, relaxed again in r²SCAN at the lower cutoff and with no new search, 55 formation energies moved by 0.13 eV, and 39 levels by 0.12 (root mean squares; both about 9% of that gap). Those of charged added O, of two holes and of two trapped electrons moved by up to 0.5. At the same structures, 16 r²SCAN levels differed in VASP by 0.04 eV, and 47 formation energies by 0.08 (root mean squares; 3 and 6% of that gap). At 15 sites this defect's formation energy at +1 was higher there, by 0.13 eV (9%) on average, for a reason that we haven't traced. From each method's conduction edge, 27 two-electron levels of added O, and of N, F or Cl in an O's place, lay on average 0.60 eV higher in r²SCAN than in the RPA with G₀W₀'s edge, and 0.42 higher in HSE06 (20 and 14% of G₀W₀'s gap). DD-PBE0's and HISS's differed from the RPA's by 2 and 4% of it (root mean squares).", "lab_check": "No energy or level of this defect in an amorphous film was compared with a measurement, so those and their trends with composition are unchecked. In crystals, the enthalpies of making ZnCl₂, GaCl₃ and InCl₃ from their metals' oxides and Cl₂, with O₂ given off, were compared with measured ones, at 298 K and with r²SCAN's harmonic modes. HSE06's were 0.06 eV off for each Cl (a root mean square; 25% of these small enthalpies), within our bar of 0.2 eV, r²SCAN's 28%, DD-PBE0's 24% and HISS's 9%. HSE06's changes between metals were off by 12% of the measured changes, within our bar of 50%. None has dispersion, which would lower these open crystals, so errors may cancel there. HSE06's gap of amorphous InGaZnO₄ is 21% under measured ones, and DD-PBE0's and HISS's are 8 to 9% over.", "cell": {"atoms": "In30 Ga6 Zn36 O90", "side_Å": 12.76, "film's_density_g/cm³": 6.14}, "site": "cell 2, site 145 (In3), an O that was chosen at random, apart from its cell's others", "that_O_in_the_perfect_film": {"its_metals_(and_how_many_O_each_has)": "In at 2.14 Å (6 O), In at 2.20 Å (5 O), In at 2.21 Å (6 O)", "Bader_charge_e": -1.31, "electron's_potential_energy_over_the_mean_at_O_eV": 0.41, "atoms_within_3.5_Å_of_it_xyz": "O 0.00 0.00 0.00; In 0.00 0.69 2.03; In -0.48 1.91 -0.98; In -1.66 -1.03 -1.03; In 1.78 -0.64 -1.88; O -0.09 -1.48 -2.33; O -0.36 2.61 1.01; O -2.05 0.93 -1.90; O 1.28 1.53 -2.25; O -1.44 -2.69 0.38; O 2.07 1.24 1.93; O -0.03 -1.38 2.86; In 0.40 -2.95 1.34; Zn 3.19 -0.21 1.25; O -3.39 -0.67 0.21; O -2.10 0.65 2.71"}, "cell's_gap_eV": {"r²SCAN": 1.1, "HSE06": 2.17, "DD-PBE0": 2.92, "HISS": 3.07, "HSE06, relaxed": 2.24}, "calculated_static_permittivity_in_the_correction": 13.6, "charges": [{"charge": "+1", "starting_structures": "35", "it_is": "a chloride ion", "its_anions": [{"atom": "Cl", "its_metals_(and_how_many_O_each_has)": "In at 2.59 Å (5 O), In at 2.78 Å (5 O), In at 2.78 Å (5 O), In at 2.89 Å (5 O), In at 3.00 Å (4 O)", "Bader_charge_e": -0.69}], "from_the_chosen_site_Å": 0.66, "film's_change": {"furthest_move": "Zn by 1.18 Å", "move_over_0.5_Å": "4 Zn, 1 Ga and 4 O", "bonds_broken": "1 Ga–O and 4 Zn–O", "bonds_made": "2 In–O, 1 Ga–O and 5 Zn–O"}, "atoms_within_3.5_Å_xyz": "Cl 0.00 0.00 0.00; In -0.38 1.27 2.23; In -2.35 -0.85 -1.23; In 1.55 -0.11 -2.31; In -0.04 -2.56 1.34; Zn 2.69 0.31 1.10; O -0.75 -1.52 -2.38; In -0.95 2.53 -1.29; O -1.91 -2.30 0.39; O -0.43 -0.93 2.89; O 0.85 1.90 -2.26; O 1.65 1.82 1.89; O -0.74 2.94 0.75; O 1.91 -1.77 1.77; O -2.31 1.16 -2.00; O 3.18 0.24 -0.83", "its_own_atoms'_wavenumbers_cm⁻¹": [253, 202, 149], "formation_energy_eV": {"r²SCAN": 0.59, "HSE06": 0.86, "DD-PBE0": 1.17, "HISS": 1.24, "HSE06, relaxed": 0.92}, "of_which_the_images'_correction_in_r²SCAN_eV": 0.13, "to_add_for_a_free_energy_eV": {"against": "1 bar of Cl₂ and 0.2 bar of O₂"}}, {"charge": "−1", "starting_structures": "41, of which 39 shared their charge with a band, or had no bond to hold it", "no_form": "Its form didn't keep its charge in place at the full cutoff."}], "levels_from_the_conduction_edge_eV": "None was found: in r²SCAN no form kept further electrons at the defect, so there it's probably a shallow donor.", "formation_energy_of_this_site's_bare_vacancy,_before_any_settling_elsewhere,_by_charge_eV": {"+2": {"r²SCAN": 2.26, "HSE06": 2.27, "DD-PBE0": 2.93, "HISS": 2.99, "HSE06, relaxed": 2.35}, "0": {"r²SCAN": 3.01, "HSE06": 2.62, "DD-PBE0": 2.64, "HISS": 2.78, "HSE06, relaxed": 2.61}}, "energy_of_filling_it_from_½Cl₂,_with_electrons_at_the_conduction_edge_eV": {"from charge 0 to +1": {"r²SCAN": -2.43, "HSE06": -1.75, "DD-PBE0": -1.46, "HISS": -1.54, "HSE06, relaxed": -1.69}, "from charge +2 to +1": {"r²SCAN": -1.67, "HSE06": -1.4, "DD-PBE0": -1.75, "HISS": -1.75, "HSE06, relaxed": -1.43}}, "if_it_parts_into_that_vacancy_and_a_distant_ion": {"added_ions_compared_in_this_cell": 1, "formation_energy_of_the_lowest_at_−1_eV": {"r²SCAN": -1.09, "HSE06": -0.86, "DD-PBE0": -1.2, "HISS": -1.33, "HSE06, relaxed": -0.89}, "its_sum_with_the_neutral_vacancy's_eV": {"r²SCAN": 1.93, "HSE06": 1.76, "DD-PBE0": 1.44, "HISS": 1.45, "HSE06, relaxed": 1.72}, "level_(+1/−1)_with_that_sum,_from_the_conduction_edge_eV": {"r²SCAN": 0.67, "HSE06": 0.45, "DD-PBE0": 0.13, "HISS": 0.1, "HSE06, relaxed": 0.4}}, "notes": ["At charge +1, this is the form into which it settled while its hops were searched, 0.10 eV under the first search's lowest in r²SCAN. ", "At charge +1, the film doesn't go back once the defect is undone, but in r²SCAN stays 0.16 eV over where it began."], "note_on_the_runs": "A run of rough relaxations has up to four, with the time of all and the steps of the longest.", "run_times": ["rough r²SCAN relaxations of a search, in our DFT code, 39 runs (162 atoms): 98 to 1,432 s each on 4 vCPUs (AMD EPYC, Intel Xeon).", "relaxations with a learned potential, and not DFT (162 atoms): 6 s on one shared H100.", "r²SCAN relaxation and single point, in our DFT code, 7 runs (162 atoms): 142 to 627 s each on 8 vCPUs (AMD EPYC, Intel Xeon).", "single points in HSE06, DD-PBE0, HISS, with the search for lower states, in our DFT code, 3 runs (162 atoms): 49 to 63 s each on one H100.", "HSE06 relaxation and single point, in our DFT code, 3 runs (162 atoms): 25 to 42 s each on one H100.", "r²SCAN force constants by finite differences, in our DFT code, 4 runs (162 atoms): 159 to 291 s each on 8 vCPUs (AMD EPYC).", "the molecule Cl₂ in each method, with its modes, in our DFT code (2 atoms): 152 s on 8 vCPUs (AMD EPYC).", "the molecule O₂ in each method, in our DFT code (2 atoms): 66 s on one H200.", "rough r²SCAN relaxations of a search, in our DFT code (162 atoms): 50 s on 8 vCPUs (AMD EPYC).", "single points in HSE06, DD-PBE0, HISS, with the search for lower states, in our DFT code (162 atoms): 48 s on one H200.", "HSE06 relaxation and single point, in our DFT code (162 atoms): 25 s on one H200.", "single points in r²SCAN, HSE06, DD-PBE0, HISS, with the search for lower states, in our DFT code (162 atoms): 124 s on one H200.", "single points in HSE06, with the search for lower states, in our DFT code (162 atoms): 35 s on one H200."]}